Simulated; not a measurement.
{"formula": "YbAu", "space_group": "Pnma", "property": "Mössbauer parameters", "of": {"nucleus": "197Au"}, "method": {"name": "r²SCAN", "program": "dft", "known_error": "Those of linear gold(I) were 11 to 38% too small, and those of square-planar gold(III) up to 1.9 mm/s off, most of all where the measured one is near zero."}, "notes": ["Spin–orbit coupling is left out, which can move the gradients at and beside Yb and Au. In our tests it moved some heavy elements' by next to nothing, and Bi's in Bi₂Se₃ by over half.", "The line was fitted to shifts from −1.47 to +2.45 mm/s, so one outside that range may be further off.", "The remaining notes are on the crystal's structure and ground state.", "r²SCAN binds trivalent Yb too weakly, by about 0.6 eV for each Yb atom beyond its usual error, and divalent YbCl₂ by 0.4, in our tests against measurement. It also puts Yb's filled 4f levels too high, which narrows the gap of a compound of divalent Yb or closes it."], "values": {"sites": {"Au": {"isomer_shift_mm_per_s": null, "quadrupole_splitting_mm_per_s": 1.51, "Vzz_1e21_V_per_m2": 13.8, "asymmetry": 0.41, "Vzz_axis": "at 88° to its shortest bond (to Au)"}}}, "structure": {"cell": {"a": 7.293, "b": 4.549, "c": 5.777}, "sites": [["Yb", "4c", 0.181, 0.25, 0.1402], ["Au", "4c", 0.0423, 0.25, 0.6497]], "relaxed_in": "r²SCAN", "starting_structure": "a calculated one from the Materials Project"}, "ground_state": {"method": "r²SCAN", "program": "dft", "energy_above_hull_meV_per_atom": 0, "magnetic_order": "none"}, "notes_on_the_results": {"notes": ["The parameters are for atoms at rest. Velocities are for the γ ray of 77.3 keV. The splitting has the sign of eQVzz, for the ground level's tabulated quadrupole moment Q of +547 mb (Stone, IAEA, INDC(NDS)-0833, 2021).", "At Au the isomer shift comes out as +6.87 mm/s.", "By Löwdin's projections in the DFT code, Au's d orbitals hold 9.62 electrons, and dxy + dx²−y² − (dxz + dyz)/2 − dz² is −0.01, with z along the axis of Vzz. These counts move charge from anions to cations, so they compare only between sites with like neighbours, and to about 0.03 electron. A positive imbalance makes Vzz more positive, but uneven p orbitals, which aren't counted, often outweigh it.", "The isomer shift is against a source in Pt, from the density at the nucleus by a straight line that is fitted to the measured shifts of 12 sites. It misses those by nearly a fifth of their range, so the shift isn't given as a value."]}, "run_times": {"this_property": ["r²SCAN single point with electric field gradients (8 atoms, 2,080 k-points): 1.9 min on 16 vCPUs (Intel Xeon).", "r²SCAN single point with electric field gradients on a coarser k-mesh as a check (8 atoms, 960 k-points): 81 s on 4 vCPUs (Intel Xeon).", "r²SCAN single point (8 atoms, 480 k-points): 76 s on 4 vCPUs (AMD EPYC).", "Together these used 42 vCPU-minutes."]}}